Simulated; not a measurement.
{"formula": "YbHf(PO4)2", "space_group": "C2/m", "property": "band gap", "method": {"name": "HSE06, without phonons or spin–orbit coupling, but for the values that name the coupling", "program": "dft", "known_error": "In our tests on two compounds of divalent ytterbium, HSE06's gap without spin–orbit coupling was 0.3 and 0.85 eV narrower than the measured one."}, "notes": ["The change that spin–orbit coupling makes to the gap is from HSE06 made self-consistent with it.", "HSE06 puts ytterbium's filled 4f levels too high, so a gap that starts from them is too narrow, and far too narrow with the coupling.", "Coordinates of k are in the reciprocal axes of the conventional cell.", "The remaining notes are on the crystal's structure and ground state.", "r²SCAN binds trivalent Yb too weakly, by about 0.6 eV for each Yb atom beyond its usual error, and divalent YbCl₂ by 0.4, in our tests against measurement.", "r²SCAN puts ytterbium's filled 4f states too high, so the real gap may be much wider than r²SCAN's."], "structure": {"cell": {"a": 8.216, "b": 5.354, "c": 7.134, "beta": 90.91}, "sites": [["Yb", "2a", 0, 0, 0], ["Hf", "2c", 0, 0, 0.5], ["P", "4i", 0.3592, 0, 0.7369], ["O", "4i", 0.24, 0, 0.5692], ["O", "4i", 0.2803, 0, 0.925], ["O", "8j", 0.032, 0.2626, 0.2838]], "relaxed_in": "r²SCAN", "starting_structure": "a calculated one from the Alexandria database"}, "values": {"band_gap_eV": 2.01, "gap_type": "direct", "valence_top_at": "zone-boundary point k = (1, 0, 0)", "conduction_bottom_at": "zone-boundary point k = (1, 0, 0)", "least_direct_gap_eV": 2.01, "band_gap_with_spin_orbit_eV": 1.4, "least_direct_gap_with_spin_orbit_eV": 1.4}, "ground_state": {"method": "r²SCAN", "program": "dft", "energy_above_hull_meV_per_atom": 71, "band_gap_eV": 0.11, "band_gap_with_spin_orbit_eV": 0.0, "magnetic_order": "none"}, "run_times": {"this_property": ["HSE06 single point with band energies, 2 runs (12 atoms): 1.7 min (75 k-points, bands at 6 k-points) and 2.5 min (108 k-points, bands at 4 k-points) on 16 vCPUs (Intel Xeon).", "HSE06+SOC single point with band energies (12 atoms, 75 k-points, bands at 2 k-points): 8.7 min on 16 vCPUs (Intel Xeon).", "Together these used 3.4 vCPU-hours."]}}